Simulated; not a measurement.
{"formula": "Pd3CuZn", "space_group": "Cmcm", "property": "relaxed structure and formation energy", "method": {"name": "r²SCAN", "program": "dft", "known_error": "On alloys and other crystals with few anions or none in our tests, it missed measured formation enthalpies by 0.05 eV per atom and volumes by 1.5% on average. Its competing phases and elements may have used any of our builds. Put on one zero, their energies agreed within 0.13 meV per atom in nine of ten, but about one magnetic run in fifty ended in another state."}, "notes": ["A learned potential took the relaxation's first steps, and DFT finished it. No distortion of lower symmetry was looked for, except any that an order of spins or orbitals brings, so the crystal may be unstable against one.", "The hull is built from a list of measured and predicted phases of these elements, in the same method. Most of those were relaxed by a learned potential and then loosely by DFT, which in a few left the potential's cell as it was.", "In our tests the cohesive energies of 22 transition metals missed by 0.4 eV per atom on average, and a compound carries its elements' errors in proportion.", "The states at the Fermi level are averaged over about 0.1 eV.", "A label such as Pd1 counts that element's sites, in the structure's order.", "The formation energy is relative to fcc Pd (ferromagnetic in r²SCAN, unlike the real metal; the moments lower that metal by about 10 meV per Pd atom), fcc Cu and hcp Zn.", "Our list of phases has no other structure of this formula, so none was compared."], "values": {"formation_energy_eV_per_atom": -0.341, "energy_above_hull_meV_per_atom": 5, "cohesive_energy_eV_per_atom": 3.87, "band_gap_eV": 0.0, "states_at_fermi_level_per_eV_per_atom": 0.3, "unenhanced_sommerfeld_coefficient_mJ_per_K2_per_mol_of_atoms": 0.72, "density_g_per_cm3": 10.76, "volume_Å3_per_atom": 13.84, "magnetic_order": "none", "dimensions_of_bonding": 3, "is_polar": false, "nearest_neighbours_Å": {"Pd–Cu": 2.57, "Pd–Zn": 2.57}, "neighbours": {"Pd1": "2 Cu at 2.57 Å, 2 Zn at 2.57 Å and 8 Pd (2 at 2.79, 2 at 2.80 and 4 at 2.91 Å)", "Pd2": "4 Zn at 2.60 Å, 4 Cu (2 at 2.60 and 2 at 2.61 Å) and 4 Pd at 2.91 Å", "Pd3": "2 Cu at 2.57 Å, 2 Zn at 2.57 Å and 8 Pd (4 at 2.79 and 4 at 2.91 Å)", "Cu": "8 Pd (4 at 2.57, 2 at 2.60 and 2 at 2.61 Å) and 4 Zn at 2.91 Å", "Zn": "8 Pd (4 at 2.57 and 4 at 2.60 Å) and 4 Cu at 2.91 Å"}, "lowest_mixture_of_other_formulas": [{"formula": "Pd3Cu2Zn", "space_group": "P-3m1", "share_of_atoms": 0.6, "formation_energy_eV_per_atom": -0.336, "structure_is_by_analogy": true}, {"formula": "Pd2Zn", "space_group": "Pnma", "share_of_atoms": 0.25, "formation_energy_eV_per_atom": -0.48, "structure_is_from": "the Materials Project"}, {"formula": "Pd8Zn", "space_group": "I4/mmm", "share_of_atoms": 0.15, "formation_energy_eV_per_atom": -0.166, "structure_is_from": "OQMD"}], "energy_above_that_mixture_meV_per_atom": 5}, "structure": {"cell": {"a": 4.109, "b": 16.375, "c": 4.113}, "sites": [["Pd", "4c", 0, 0.0579, 0.25], ["Pd", "4c", 0, 0.2499, 0.25], ["Pd", "4c", 0, 0.4423, 0.25], ["Cu", "4c", 0, 0.6522, 0.25], ["Zn", "4c", 0, 0.8476, 0.25]], "relaxed_in": "r²SCAN", "before_relaxation": {"source": "a calculated one from the Alexandria database", "space_group": "Cmcm", "cell": {"a": 4.126, "b": 16.879, "c": 4.133}, "sites": [["Pd", "4c", 0, 0.057, 0.25], ["Pd", "4c", 0, 0.2498, 0.25], ["Pd", "4c", 0, 0.4431, 0.25], ["Cu", "4c", 0, 0.652, 0.25], ["Zn", "4c", 0, 0.8479, 0.25]]}}, "notes_on_the_results": {"notes": ["The relaxed crystal is itself among the listed phases, one from Alexandria.", "No lower state came from starting with parallel spins."]}, "run_times": {"relaxation_and_ground_state": ["The learned potential PET-MAD, first guess at the structure, which DFT may not use (10 atoms): 14 s on 4 vCPUs (AMD EPYC).", "r²SCAN single point, 5 runs (10 atoms): from 14 s (72 k-points, spin-polarised) to 32 s (630 k-points) on 4 vCPUs (AMD EPYC), summing to 1.7 min.", "r²SCAN relaxation (10 atoms, 270 k-points, 6 steps): 8 s on 16 vCPUs (AMD EPYC).", "r²SCAN single point with band energies (10 atoms, 320 k-points, bands at 281 k-points): 13 s on 16 vCPUs (AMD EPYC).", "Together these used 13 vCPU-minutes."]}}